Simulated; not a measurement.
{"formula": "LiMo6S8", "space_group": "R-3", "property": "optical response and colour of a metal", "method": {"name": "r²SCAN", "program": "dft", "known_error": "In our tests on 21 metals, its reflectance near 633 nm missed the measured one by 4 percentage points in the median, but by 19 to 28 in copper, TiN and AuAl₂, and in an earlier test by 38 in VN."}, "notes": ["The spectrum is that of independent particles, without local fields or spin–orbit coupling. The free electrons' damping isn't calculated, but taken as 0.1 eV. The transitions between bands are smeared by 0.1 eV, and their lifetimes, which would smooth peaks and dips, are left out.", "A reflectance is a flat surface's at normal incidence, and the colour is that of its mirror reflection in daylight. They and ε are means over polarisations. The film is free-standing and has that mean ε, and the sunlight is AM1.5G. The sphere is far smaller than the wavelength, and a value for a range is a mean over photon energy. The dip is the lowest clear local minimum from 390 to 750 nm, and its place is only rough.", "The lowest plasmon is taken as the first energy at which ε₁ rises through zero with an ε₂ under 2, or under 5 if that zero is sharp. The strongest peak of energy loss can lie far higher. Over 8 eV ε₁ often grazes zero, so the plasmon can be many eV wide, and another zero could have counted. Its energy hasn't been tested against measurement.", "The remaining notes are on the crystal's structure and ground state.", "A real form can lie above another if it is made at high pressure or temperature. DFT can also misrank two forms, as r²SCAN puts rutile above anatase, and hcp Co above bcc."], "structure": {"cell": {"a": 9.334, "c": 10.873}, "sites": [["Li", "3a", 0, 0, 0], ["Mo", "18f", 0.0139, 0.1723, 0.3928], ["S", "6c", 0, 0, 0.2213], ["S", "18f", 0.018, 0.3805, 0.2499]], "relaxed_in": "r²SCAN", "starting_structure": "a calculated one from the Materials Project"}, "values": {"unscreened_plasma_energy_of_free_electrons_eV": 1.82, "least_unscreened_plasma_energy_over_polarisations_eV": 1.7, "polarisation_of_plasmon_and_onset": "along c", "lowest_plasmon_eV": 22.26, "interband_onset_eV": null, "reflectance_percent": {"450 nm": 42, "550 nm": 38, "633 nm": 41, "650 nm": 42}, "permittivity_at_633_nm": {"ε1": 10, "ε2": 12}, "dip_in_reflectance": {"wavelength_nm": 570, "reflectance_percent": 38}, "interband_ε2": {"0.5 eV": 28, "0.75 eV": 11, "1 eV": 6.4, "1.25 eV": 4.0, "1.5 eV": 5.2, "2 eV": 12, "3 eV": 13, "5 eV": 9.8}, "colour_CIELAB": {"L*": 69, "a*": 2, "b*": -3, "C*": 4}, "sunlight_absorbed_by_an_opaque_piece_percent": 61, "daylight_through_a_10_nm_film_percent": 35, "width_of_hyperbolic_range_eV": 0.0, "absorption_of_a_small_sphere_in_water_um2_per_um3": {"400 to 700 nm": 10, "700 to 1350 nm": 4.1}, "mean_interband_ε2_from_800_to_2500_nm": 9.3}, "ground_state": {"method": "r²SCAN", "program": "dft", "energy_above_hull_meV_per_atom": 28, "magnetic_order": "none"}, "notes_on_the_results": {"notes": ["The free electrons' plasma energy is 1.82 eV (1.7 across c and 2.0 along c). The plasmon is given for light polarised along c, where the crystal conducts best. That polarisation's ε₁ first rises through zero at 0.89 eV, but with an ε₂ of 4.9 that is too damped to count as a plasmon. With such a loss a zero counts only if its width is under a fifth of its energy, and this one's width is 0.27 eV, which depends on the assumed damping. The lowest zero that is sharp, or has little loss, is the plasmon at 22.26 eV.", "Up to 8 eV, the mean ε₂ of the transitions between bands has a local peak of 14 at 2.9 eV. For light polarised along c, the ε₂ of the transitions between bands is already over 1 at 0.3 eV, the lowest energy that is looked at, so no onset is given. A clear window, in which it stays under 1 just above the plasmon, is looked for only where the plasmon lies under 5 eV.", "Between 0.5 and 5 eV, a small sphere of it in water absorbs with its most prominent peak at 0.86 eV, where its cross-section for each volume is 9.0 μm² per μm³ and ε is −1.1 + 5.4i for the polarisation that absorbs most. By 5 eV that cross-section has risen further, to 40. The sphere's plasmon needs ε₁ near −3.5 and a small ε₂.", "From 5.84 eV to 6.23 eV, ε₁ is negative for one polarisation and positive for another, and that is the widest of several such stretches. But to count as hyperbolic it has to be larger in size than ε₂ in both, and no such range is 0.05 eV wide. Within that stretch it comes nearest at 5.91 eV, where ε is 0.80 + 9.5i across c and −0.99 + 11i along c.", "The remaining notes are on the crystal's structure and ground state.", "Another structure of this formula, one from the Materials Project in space group P-1, lies 6 meV per atom below the crystal."]}, "run_times": {"this_property": ["r²SCAN single point with independent-particle optics (15 atoms, 250 k-points, 110 empty bands): 15 min on 16 vCPUs (AMD EPYC)."]}}